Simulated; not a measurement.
{"formula": "CsSn2VBr8", "space_group": "P-1", "property": "orbital make-up of the electronic states", "method": {"name": "r²SCAN+U+rVV10 (U = 1 eV on V), with Löwdin's projections of the states", "program": "our DFT code", "known_error": "In our tests on eleven compounds of Cr to Ni, VASP's U, which acts on other orbitals than our DFT code's, gave the d states 1 to 9 points more of the valence edge, in one made the lowest empty state another band's, and moved the d states' centre up by up to 0.4 eV and the anion's p down by up to 0.6 in the five where those were compared, while another choice of orbitals often changes a share by 10 to 60% of itself."}, "notes": ["Our DFT code projects the states on free atoms' orbitals, made orthogonal by Löwdin's method, and our own script averages over energy, so counts and shares are approximate.", "A shell's centre is the mean energy of the middle 80% of its filled states, over all its element's atoms, and its marks are the means around their 10% and 90% points. Its count includes its share of the bonds, so a formally empty shell has one too.", "Energies are from the valence-band top, and states are counted down to −17 eV. A shell may have gaps between its marks, so its centre is a mean and needn't be a level. Weight in a distant band can pull a mark far out, and the centre too.", "The U lowers the filled states of the shell that it acts on and raises the empty ones, so these figures depend on its size.", "The shares of the highest filled and the lowest empty state are means over any states that are degenerate with them. Those within 0.3 eV can differ, since a flatter band nearby can outweigh that state.", "The rest of the states lies in shells that aren't named, such as most elements' outer s, or in no orbital, as between the atoms. Most metals' empty p shells aren't projected on, so their neighbours' counts and shares take in part of that weight.", "The empty d shell of Cs isn't projected on, so the other atoms' shares take in part of that weight.", "These states are calculated without spin–orbit coupling, which would split Br 4p, Cs 5p and Sn 5p.", "The remaining notes are on the crystal's structure and ground state.", "In our tests on five chlorides and bromides, the gap in r²SCAN with a U was up to 1.5 eV too narrow.", "r²SCAN+U+rVV10 can choose the wrong magnetic order, or give one to a crystal that really has none."], "caution": "The crystal's structure or ground state is in some doubt; see the notes after the results.", "structure": {"cell": {"a": 7.165, "b": 6.906, "c": 8.45, "alpha": 72.85, "beta": 88.9, "gamma": 90.33}, "sites": [["Cs", "1a", 0, 0, 0], ["Sn", "2i", 0.4439, 0.4873, 0.2589], ["V", "1g", 0, 0.5, 0.5], ["Br", "2i", 0.0578, 0.4144, 0.2218], ["Br", "2i", 0.246, 0.778, 0.4043], ["Br", "2i", 0.248, 0.2476, 0.6277], ["Br", "2i", 0.46, 0.7741, 0.9544]], "relaxed_in": "r²SCAN+U+rVV10 (U = 1 eV on V)", "starting_structure": "a calculated one from the Alexandria database"}, "values": {"filled_shells": {"Cs 5p": {"electrons_per_atom": 6.0, "centre_eV": -7.28, "lower_mark_eV": -7.3, "upper_mark_eV": -7.2}, "Sn 5s": {"electrons_per_atom": 1.9, "centre_eV": -4.9, "lower_mark_eV": -7.1, "upper_mark_eV": -0.3}, "Sn 5p": {"electrons_per_atom": 1.5, "centre_eV": null, "lower_mark_eV": null, "upper_mark_eV": -1.2}, "V 3d": {"electrons_per_atom": 3.5, "centre_eV": -1.95, "lower_mark_eV": -4.0, "upper_mark_eV": -0.5}, "Br 4p": {"electrons_per_atom": 5.4, "centre_eV": -2.24, "lower_mark_eV": -3.9, "upper_mark_eV": -0.9}}, "shares_within_0.3_eV_of_the_valence_band_top_percent": {"Br 4p": 63, "Sn 5s": 21, "V 3d": 11, "Sn 5p": 4, "the rest": 1}, "shares_within_0.3_eV_of_the_conduction_band_bottom_percent": {"V 3d": 81, "Br 4p": 15, "Sn 5s": 1, "Sn 5p": 1, "the rest": 1}, "shares_of_the_highest_filled_state_percent": {"Br 4p": 61, "Sn 5s": 20, "V 3d": 15, "Sn 5p": 2, "the rest": 1}, "shares_of_the_lowest_empty_state_percent": {"V 3d": 82, "Br 4p": 12, "Sn 5p": 2, "Sn 5s": 1, "the rest": 3}, "other_spins_edge_below_the_valence_band_top_eV": 0.05, "other_spins_edge_above_the_conduction_band_bottom_eV": 1.28, "top_and_bottom_have_opposite_spins": false}, "ground_state": {"method": "r²SCAN+U+rVV10", "program": "our DFT code", "energy_above_hull_meV_per_atom": 43, "magnetic_order": "ferromagnetic", "kind_of_order_is_decided_in_this_method": false}, "notes_on_the_results": {"notes": ["Part of Sn 5p lies far down, among the s bands, which pull its lower mark down to −14.2 eV, and can pull its centre too, which comes out at −4.07 eV, so neither is given as a value.", "The highest energy at which Cs 5p holds most of the states is −7.20 eV, and the next band begins 0.55 eV above that.", "The remaining notes are on the crystal's structure and ground state.", "The magnetic order is undecided, since the lowest states are too close to rank with confidence.", "The gap depends on the order: in r²SCAN+U+rVV10 and on the same k-points, another state, with opposed spins and no net moment, has a gap that is 0.12 eV wider.", "The electrons with a U may settle in several states, and this is the lowest that a search found in this cell."]}, "run_times": {"this_property": ["Our DFT code, r²SCAN+U+rVV10 single point with density of states (12 atoms, 80 k-points, 504-point k-mesh for the density of states, spin-polarised): 2.7 min on 16 vCPUs (Intel Xeon)."]}}